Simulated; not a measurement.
{"formula": "VAs", "space_group": "Cmcm", "property": "phonon-limited electrical resistivity", "method": {"name": "An attempt at harmonic phonons and their coupling to each spin's electrons by linear response in PBEsol, without spin–orbit coupling", "program": "dft", "known_error": "It leaves out magnons and disorder of the spins, and in our tests it gave 0.24 to 0.79 times the measured resistivities of seven magnets that are ordered at 300 K, and Fe's current a polarisation of 21%, against 77% measured in a film (arXiv:2412.20531)."}, "notes": ["It's in PBEsol since the DFT code's linear response in r²SCAN doesn't take magnets.", "The remaining notes are on the crystal's structure and ground state.", "A non-collinear magnetic order, of which none was calculated, may be lower.", "r²SCAN can give a metal moments that are too large, or that the real one lacks, and can choose the wrong order.", "r²SCAN's large moments on V made several metals' volumes over 5% too large in our tests."], "caution": "The crystal's structure or ground state is in some doubt; see the notes after the results.", "values": {"resistivity_300K_microohm_cm": null}, "structure": {"cell": {"a": 3.453, "b": 6.127, "c": 6.186}, "sites": [["V", "4a", 0, 0, 0], ["As", "4c", 0, 0.3328, 0.25]], "relaxed_in": "r²SCAN", "starting_structure": "a calculated one from the Materials Project"}, "ground_state": {"method": "r²SCAN", "program": "dft", "energy_above_hull_meV_per_atom": 0, "magnetic_order": "antiferromagnetic"}, "notes_on_the_results": {"notes": ["No value is given. PBEsol loses its moments, so the response would be of another state than the ground state's. Either state may be the real one.", "The remaining notes are on the crystal's structure and ground state.", "The crystal's relaxation moved far from the starting structure.", "The crystal's relaxation began in space group Pnma with 8 atoms in the primitive cell, and ended within 0.03 Å of the higher symmetry of space group Cmcm."]}, "run_times": {"this_property": ["PBEsol single point, 3 runs (8 atoms): from 12 s (72 k-points, spin-polarised) to 20 s (756 k-points, spin-polarised) on 4 vCPUs (AMD EPYC), summing to 46 s.", "PBEsol relaxation (8 atoms, 300 k-points, spin-polarised, 9 steps): 25 s on 16 vCPUs (AMD EPYC).", "PBEsol relaxation (8 atoms, 320 k-points, 4 steps): 19 s on 4 vCPUs (AMD EPYC).", "Together these used 11 vCPU-minutes."]}}